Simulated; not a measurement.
{"formula": "CsPuBr5", "space_group": "P-1", "property": "refractive index and optical absorption", "method": {"name": "r²SCAN+rVV10 by independent particles, moved to HSE06's gap, without excitons, local fields, phonons or spin–orbit coupling", "program": "dft", "known_error": "We have no test on magnets, and in our tests on 54 other crystals with direct gaps over 1.2 eV, it missed the refractive index measured below the gap by 3% on average."}, "notes": ["Spin–orbit coupling, which is left out, splits a partly filled f shell, and may change the gap and this spectrum markedly.", "The onsets share the error of HSE06's gap. We have no test on such magnets, and in our tests on four magnetic dioxides of actinides HSE06 missed the measured gap by 0.3 eV on average.", "The remaining notes are on the crystal's structure and ground state.", "A partly filled 5f shell has several states in r²SCAN, and a calculation can end in one that is up to 0.1 eV per atom above the lowest, with another gap and another ranking of the magnetic orders. An order of the 5f electrons can distort a crystal far more here than it really does: in our tests it strained a cubic one by 3.5%.", "r²SCAN puts the filled 5f levels of plutonium too high and the empty ones too low, so the real gap may be much wider than r²SCAN's, as it was by 1.5 to 2 eV in our tests of three dioxides.", "r²SCAN+rVV10 can choose the wrong magnetic order, or give one to a crystal that really has none."], "caution": "Some of these results are doubtful; see the notes after them.", "values": {"refractive_index_at_long_wavelengths": 1.97, "electronic_permittivity": 3.86, "refractive_index_at_589_nm": 2.19, "refractive_index_at_589_nm_by_polarisation": {"at 41° from a": 2.11, "at 41° from c": 2.14, "at 6° from b": 2.32}, "birefringence_at_long_wavelengths": 0.126, "birefringence_at_589_nm": 0.212, "abbe_number": null, "onset_of_direct_absorption_at_1_per_μm_eV": 2.14, "onset_above_band_gap_eV": 0.23, "onset_of_direct_absorption_at_10_per_μm_eV": 2.69, "direct_absorption_at_589_nm_per_μm": 0.64, "efficiency_of_an_ideal_solar_cell_0.5_μm_thick_by_direct_absorption_percent": 18.3}, "structure": {"cell": {"a": 6.689, "b": 7.815, "c": 10.456, "alpha": 78.31, "beta": 79.74, "gamma": 71.55}, "sites": [["Cs", "2i", 0.2498, 0.4978, 0.75], ["Pu", "1a", 0, 0, 0], ["Pu", "1f", 0.5, 0, 0.5], ["Br", "2i", 0.2335, 0.1755, 0.0796], ["Br", "2i", 0.2495, 0.3399, 0.4157], ["Br", "2i", 0.2518, 0.9924, 0.7506], ["Br", "2i", 0.2528, 0.6611, 0.0836], ["Br", "2i", 0.2631, 0.8255, 0.4228]], "relaxed_in": "r²SCAN+rVV10", "starting_structure": "a calculated one from the Alexandria database"}, "ground_state": {"method": "r²SCAN+rVV10", "program": "dft", "energy_above_hull_meV_per_atom": 38, "magnetic_order": "ferromagnetic", "kind_of_order_is_decided_in_this_method": false}, "notes_on_the_results": {"notes": ["Every transition is moved up by 1.21 eV, which makes the least direct gap 1.97 eV, as in HSE06. The band gap in HSE06 is 1.91 eV, and without phonons nothing is absorbed between the two.", "The transition across r²SCAN+rVV10's least direct gap, at Γ, is forbidden or nearly so: its Kane energy 2|p|²/m is under 0.01 eV. No transition at that point up to 3.0 eV higher has a mean Kane energy of 1 eV.", "Some polarisation reaches 1 per μm at 2.08 eV, and at 2.19 eV all of them do, a spread of 0.11 eV. The first polarisation lies at 7° from b and the last at 42° from c, 87° apart.", "Up to 9 eV, the mean ε₂, smoothed by 0.1 eV, has peaks of 1.5 at 2.7 eV, 1.9 at 5.2 eV, 2.6 at 6.5 eV and 2.5 at 7.4 eV.", "Light of 589 nm lies above the direct gap, so the index there is the real part of a complex one, which we haven't tested and which can change fast with the wavelength. The mean index rises by 0.0169 from 656 to 486 nm, for an Abbe number of 70.5, which doesn't count, since the crystal absorbs at or near those wavelengths.", "Sunlight (AM1.5G) offers 16.6 mA/cm² above the band gap of 1.91 eV, of which a film 500 nm thick on a mirror, with no reflection at its front, absorbs 12.4 by direct transitions. With only the radiative loss of a perfect absorber with that gap, a film's efficiency would be 18.3%. That is as uncertain as the absorption near the edge.", "The shift exceeds the gap that it corrects, so the strength of the absorption near the edge is uncertain. Where that absorption is strong, the index is uncertain too, even at long wavelengths. In a magnet one shift for all transitions is crude, and those within an ion's own shell, which colour many such crystals, are missing. With Pu, spin–orbit coupling could lower the edge by anything from almost nothing to about 1.2 eV, and no value from this spectrum is corrected for that. If p, d or f levels of Pu form a band edge, spin–orbit coupling mixes them, which can brighten a weak or forbidden transition, though not one that parity forbids, and can shrink the spread between polarisations. r²SCAN+rVV10 misplaces the f levels of Pu, so the transitions from or to them are unreliable.", "The remaining notes are on the crystal's structure and ground state.", "The crystal's relaxation began in space group C2/c with 14 atoms in the primitive cell, and didn't keep that symmetry.", "The ground state's moments on plutonium are the spins alone, without the orbital moments that spin–orbit coupling brings. The real moments on plutonium, and their order, may be quite different, or they may vanish.", "The magnetic order is undecided, since an order that lay near or below parallel spins in rougher runs has no final run on this structure."]}, "run_times": {"this_property": ["HSE06 single point with band energies, 2 runs (14 atoms, 18 k-points, bands at 8 k-points, spin-polarised): 17 to 25 min each on 32 vCPUs (Intel Xeon).", "PBEsol+U single point, 2 runs (14 atoms, 8 k-points, spin-polarised): 44 to 93 s each on 4 vCPUs (Intel Xeon).", "PBEsol+U search for the lowest filling of the orbitals (14 atoms, 8 k-points, spin-polarised, light settings): 6.3 min on 4 vCPUs (Intel Xeon).", "r²SCAN+rVV10 single point with independent-particle optics, with its SCF unconverged, 2 runs (14 atoms, 90 k-points, 110 empty bands, spin-polarised): 7.2 to 11 min each on 16 vCPUs (Intel Xeon).", "r²SCAN+rVV10 single point with independent-particle optics (14 atoms, 90 k-points, 110 empty bands, k·p interpolation between the k-points, spin-polarised): 19 min on 32 vCPUs (Intel Xeon).", "r²SCAN+rVV10 single point with independent-particle optics (14 atoms, 90 k-points, 1 k-point for the optics, 48 empty bands, spin-polarised): 8.4 min on 16 vCPUs (Intel Xeon).", "Together these used 40 vCPU-hours."]}}